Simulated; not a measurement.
{"formula": "YbTe", "space_group": "Fm-3m", "property": "the gap, split-off energies, and Rashba and valley splittings of an insulator", "method": {"name": "a study of the band edges with spin–orbit coupling, starting from the crystal as relaxed in HSE06", "program": "dft", "settings": {"functional": "r2SCAN"}, "run_in": "r²SCAN with spin–orbit coupling", "as_run": ["The DFT code calculated the crystal again in r²SCAN with spin–orbit coupling, self-consistently and with no atom moved."], "in_general": "The DFT code finds the band edges self-consistently with spin–orbit coupling, on the ground state's structure. A Rashba or other linear coefficient is half the slope at which the spins' branches part, from where time reversal joins them. In r²SCAN, split-off energies lie typically 5% under the measurements in Carrier and Wei (arXiv:cond-mat/0403409). One giant Rashba splitting matches Sakano's photoemission (arXiv:1205.3005). The gaps are too narrow. The DFT code gives the levels and spins. Our own scripts take their differences and slopes, and take the crystal field out of a split-off energy by Hopfield's model."}, "notes": ["The DFT code calculated the crystal again in r²SCAN with spin–orbit coupling, self-consistently and with no atom moved."], "values": {"band_gap_with_spin–orbit_coupling_in_r²SCAN_in_eV": 0, "split-off_energy_of_the_valence_edge_in_r²SCAN_in_eV": null, "spin_splitting_at_the_valence_edge_in_r²SCAN_in_meV": null, "linear_coefficient_of_the_valence_edge's_spin_splitting_in_r²SCAN_in_eV_Å": null, "share_of_Rashba's_pattern_in_the_valence_edge's_spins_in_r²SCAN_in_%": null, "share_of_the_valence_edge's_spins_on_one_axis_in_r²SCAN_in_%": null, "overall_share_of_the_valence_edge's_spins_on_one_axis_in_r²SCAN_in_%": null, "split-off_energy_of_the_conduction_edge_in_r²SCAN_in_eV": null, "spin_splitting_at_the_conduction_edge_in_r²SCAN_in_meV": null, "linear_coefficient_of_the_conduction_edge's_spin_splitting_in_r²SCAN_in_eV_Å": null, "share_of_Rashba's_pattern_in_the_conduction_edge's_spins_in_r²SCAN_in_%": null, "share_of_the_conduction_edge's_spins_on_one_axis_in_r²SCAN_in_%": null, "overall_share_of_the_conduction_edge's_spins_on_one_axis_in_r²SCAN_in_%": null, "valley_splitting_of_the_valence_edge_in_r²SCAN_in_meV": null}, "structure": {"cell": {"a": 6.4}, "sites": [["Yb", "4a", 0, 0, 0], ["Te", "4b", 0.5, 0.5, 0.5]], "relaxed_in": "HSE06", "starting_structure": "a measured one from the Crystallography Open Database"}, "notes_on_the_results": {"notes": ["Band gap with the coupling: none, or under 0.05 eV, against none without it. So the crystal has no band edges to tell of in this functional."]}, "run_times": {"this_calculation": ["r²SCAN single point (2 atoms, 5×5×5 k-mesh): 2 s on 4 vCPUs (Intel Xeon).", "r²SCAN+SOC single point with band energies (2 atoms, 432 k-points, with a search for the band edges over many further k-points): 15 s on 4 vCPUs (Intel Xeon).", "Together these used 68 vCPU-seconds."]}}